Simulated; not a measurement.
{"fragment": "H2O", "formula": "H2O", "covered_by": "(MeCp)*, 3 in the cell, or 1.9 a nm²", "abbreviations": {"MeCp": "methylcyclopentadienyl, C6H7"}, "face": "Ir(111)", "about": "Part of a network of reactions for the thermal atomic layer deposition of Ir on itself. The slab was cut from the crystal at rev-vdW-DF2's lattice (a = 3.859 Å), and is 11.1 Å thick, with its lowest 67% of atoms held. In rev-vdW-DF2's tests of this slab with Cl, CO and an adatom, a finer k-mesh than the energies' moved an energy of adsorption by up to 0.02 eV (1.0%), a wider cell (where the site was the same) by 0.05 eV (2.3%), and more held layers by 0.06 eV (2.9%), where the percentages are of those energies' mean size.", "method": "Plane-wave PAW DFT in our DFT code. rev-vdW-DF2 made the structures and vibrations, from starts that learned potentials proposed, and r²SCAN+rVV10, optB88-vdW and RPBE are single points on those structures. optB88-vdW is close kin to rev-vdW-DF2, so their agreement shows little. RPBE has no dispersion, so it binds large fragments too weakly, to the slab and to each other. A star marks what is adsorbed. Energies are electronic, with no zero-point energy unless they say so. PET-MAD ran with D3 dispersion. The slab is Ir150, with its lowest 100 atoms held, in a cell of 1.61 nm² by 27.5 Å, with a dipole correction. Its k-mesh is 2×2 shifted for structures and 3×3 shifted for energies, which are extrapolated from a Gaussian smearing of 0.2 eV. Each energy had a search for lower electronic states. rev-vdW-DF2's also tested for a magnet, and the other methods have spin only where it found one. In a bond or a structure the slab's atoms are marked (s) and the layer's (l), and z is from the slab's highest atom under the layer alone. Atoms count as bonded within 1.22 times the sum of their covalent radii plus 0.1 Å, and hollows of different stacking aren't told apart. Wavenumbers are with the slab held still, so by the reduced mass the stretch of a bond to one of its atoms is too low, by up to about half where that atom is much the lighter. The layer is held still too, so the stretch of a heavy atom's bond to one of its light atoms can be several times too low. The layer's copies are spectators, and whatever the equation names is added to them. Every structure has that same count, which stay whole on the slab but are arranged anew, and its energy is taken against the layer alone, as its own search arranged it, which needn't be the lowest way. What is added can squeeze the spectators into the rest of a small cell, which can cost more than on a wide face at this coverage. Only a metal atom that is added, bare or in a complex, may bond to spectators, and not if one of its ligands is their like. Any other bond to one counts as another species, and so as another step. Whether such a layer would form, or last at a process's temperature, isn't tested here.", "the_layer_alone_in_rev-vdW-DF2": {"copies_by_their_bonds": {"C to 1 Ir (×5)": 3}}, "known_errors": ["Against 9 binding energies of H, O and small molecules on Ru, Rh and Ir, derived from measurements, the mean absolute error was 0.33 eV (29% of the mean size) in rev-vdW-DF2, 0.49 (43%) in r²SCAN+rVV10, 0.33 (29%) in optB88-vdW and 0.29 (25%) in RPBE. In rev-vdW-DF2, all of them were too strong. RPBE's error is mostly that of NH₃ and two alkanes, which it binds too weakly or not at all. In rev-vdW-DF2, 7 differences between them of over 0.2 eV (0.61 on average) were 25% off, and 100% had the right sign. So rev-vdW-DF2 missed our pass mark (0.2 eV and 25%, with differences under 50% off and 85% right in sign). Trends between faces are barely tested. No measured case had a halogen, a precursor or a large ligand, or was on Mo or a compound.", "That check is of clean faces. Among spectators only two values were checked, water's binding among O on Ru and CO's barrier to burning among O on Rh (with 0.44 of a layer, against the measured 0.5), and the mean absolute error was 0.18 eV (20% of the mean size) in rev-vdW-DF2, 0.33 (37%) in r²SCAN+rVV10, 0.18 (21%) in optB88-vdW and 0.27 (30%) in RPBE. These are too few for a pass.", "A lower arrangement may exist. A fragment that is no step's reactant has seldom had such a start.", "Of 161 random states and tops on covered faces, a search twice as long from another seed found one lower by over 0.1 eV for 29 (18%), by 1.12 eV at most, and only a higher one for 25. It found one for 1 of the 2 that had none.", "In 14 random cases with no spin in the narrower cells, VASP's r²SCAN+rVV10 gave the saddles' heights over their two ends within 0.008 eV of this program's on average (1.0% of their mean size), and 0.04 eV at worst."], "search": "The learned potential PET-MAD relaxed 69 starts, and then 32 changes to the lowest. Another learned potential relaxed the lowest again. DFT relaxed 4 of the proposed structures.", "reaction": "H2O(g) → H2O*", "its_energy_eV": {"covered": {"rev-vdW-DF2": -0.43, "r²SCAN+rVV10": -0.5, "optB88-vdW": -0.47, "RPBE": -0.12, "range": "0.38 eV, 100% of their mean size (0.07 eV without RPBE)", "signs": "agree"}, "clean": {"rev-vdW-DF2": -0.53, "r²SCAN+rVV10": -0.7, "optB88-vdW": -0.52, "RPBE": -0.08}}, "rise_from_the_clean_face_eV": {"rev-vdW-DF2": 0.11, "r²SCAN+rVV10": 0.19, "optB88-vdW": 0.06, "RPBE": -0.04, "range": "0.23 eV, of values near zero (0.13 eV without RPBE)", "signs": "differ, but only by RPBE's"}, "in_rev-vdW-DF2": {"bonded": "it lies clear of the slab", "bonded_on_the_clean_face": "O to 1 Ir", "bonds_to_the_slab_Å": "none, and the nearest contact is 2.78 Å", "own_bonds_Å": {"O1–H2": 0.98, "O1–H3": 0.98}, "bader_charge_e": -0.06, "bader_charges_e": {"O1": -1.12, "H2": 0.53, "H3": 0.53}, "work_function_eV": {"the_layer_alone": 4.01, "with_it": 4.28}, "wavenumbers_cm-1": "32 52 102 175 302 405 1574 3478 3630", "to_the_nearest_spectators_Å": ["O1–H(l) 2.64", "O1–H(l) 2.68", "H3–H(l) 3.35"], "structure_Å": "O1 0.00 0.00 3.04; H2 -0.56 0.70 2.65; H3 0.32 -0.47 2.23; H(l) -2.10 -1.47 2.40; H(l) 2.13 1.53 2.48; H(l) 2.11 -3.29 2.49"}, "notes": ["Some of the clean face's values are from a cell of another width.", "H2O* is bound differently on the clean face (O to 1 Ir), so the two faces' values are of unlike states."], "run_times": ["a search for a fragment's layers with the learned potential PET-MAD (241 atoms): 2,875 s on 16 vCPUs (AMD EPYC).", "anneals by molecular dynamics, and relaxations with a learned potential, and not DFT (189 atoms): 151 s on one shared H100.", "relaxations with a learned potential, and not DFT, 2 runs (189 to 192 atoms): 2 s each on one shared H100.", "rev-vdW-DF2 relaxation of a slab in our DFT code, 8 runs (189 to 192 atoms): 233 to 728 s each on 16 vCPUs (AMD EPYC, Intel Xeon).", "a run of our DFT code that needed more memory, 3 runs (189 to 192 atoms): 253 to 425 s each on 16 vCPUs (AMD EPYC).", "rev-vdW-DF2 single point on a slab in our DFT code, with a search for lower electronic states, 3 runs (189 to 192 atoms): 839 to 1,066 s each on 32 vCPUs (AMD EPYC, Intel Xeon).", "a search for a fragment's poses with the learned potential PET-MAD (153 atoms): 241 s on 16 vCPUs (AMD EPYC).", "a search for a fragment's poses among spectators with the learned potential PET-MAD (192 atoms): 966 s on 16 vCPUs (Intel Xeon).", "r²SCAN+rVV10 single point on a slab in our DFT code, with a search for lower electronic states, 2 runs (189 to 192 atoms): 792 to 1,086 s each on 16 vCPUs (AMD EPYC).", "optB88-vdW single point on a slab in our DFT code, with a search for lower electronic states, 2 runs (189 to 192 atoms): 238 to 285 s each on 16 vCPUs (AMD EPYC, Intel Xeon).", "RPBE single point on a slab in our DFT code, with a search for lower electronic states, 2 runs (189 to 192 atoms): 235 to 256 s each on 16 vCPUs (AMD EPYC).", "rev-vdW-DF2 single point on a slab in our DFT code, with a search for lower electronic states (189 atoms): 169 s on 16 vCPUs (AMD EPYC).", "rev-vdW-DF2 force constants of an adsorbate by finite differences in our DFT code (192 atoms): 1,297 s on 16 vCPUs (Intel Xeon)."]}